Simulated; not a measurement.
{"formula": "YB4", "space_group": "P4/mbm", "property": "relaxed structure and ground state", "method": {"name": "r²SCAN", "program": "dft", "in_general": "The crystal is relaxed with density functional theory in a plane-wave PAW code, using r²SCAN, a meta-GGA functional, with spin. DFT starts from a learned potential's guess (PET-MAD or PET-OMat) where that lies near the starting structure, and from the starting structure too where the guess goes far. A few collinear magnetic orders are tried wherever a moment survives, and the relaxation keeps the starting symmetry unless such an order lowers it. All this is at 0 K, for perfectly ordered crystals, without zero-point energy, spin–orbit coupling, a Hubbard U or long-range dispersion forces."}, "values": {"volume_Å3_per_atom": 10.13, "density_g_per_cm3": 4.33, "formation_energy_eV_per_atom": -0.66, "cohesive_energy_eV_per_atom": 6.44, "band_gap_eV": 0.0, "magnetic_order": "none"}, "structure": {"cell": {"a": 7.103, "c": 4.018}, "sites": [["Y", "4g", 0.1819, 0.6819, 0], ["B", "4e", 0, 0, 0.2032], ["B", "4h", 0.4127, 0.9127, 0.5], ["B", "8j", 0.0385, 0.1757, 0.5]], "relaxed_in": "r²SCAN", "starting_structure": "a calculated one from the Materials Project", "before_relaxation": {"space_group": "P4/mbm", "cell": {"a": 7.104, "c": 4.019}, "sites": [["Y", "4g", 0.1823, 0.6823, 0], ["B", "4e", 0, 0, 0.203], ["B", "4h", 0.4128, 0.9128, 0.5], ["B", "8j", 0.0383, 0.1758, 0.5]]}}, "notes_on_the_results": {"notes": ["Relaxed YB₄: space group P4/mbm, 20 atoms in the primitive cell, 10.13 Å³ per atom, 4.33 g/cm³", "Neighbours: Y has 18 B at 2.73 to 3.07 Å and 5 Y (1 at 3.65 and 4 at 3.68 Å). B1 has 5 B (1 at 1.63 and 4 at 1.75 Å) and 4 Y at 2.73 Å. B2 has 3 B (2 at 1.72 and 1 at 1.75 Å) and 6 Y (4 at 2.85 and 2 at 3.07 Å). B3 has 5 B (1 at 1.72, 2 at 1.75 and 2 at 1.81 Å) and 4 Y (2 at 2.74 and 2 at 2.83 Å).", "Formation energy: −0.660 eV per atom, from hcp Y (space group P6_3/mmc, ferromagnetic in r²SCAN, unlike the real metal; the moments lower it by about 40 meV per atom) and α-rhombohedral B (space group R-3m).", "Cohesive energy: 6.44 eV per atom, from free atoms. The elements' own are Y 4.12, B 6.19. The calculated values leave out spin–orbit coupling, which lowers the cohesive energy of this crystal by 0.01 eV per atom, to 6.43. That estimate has only the changes in the elements' own cohesive energies.", "Magnetism: no moments survive from a start with parallel spins.", "Band gap (r²SCAN): none, so it is a metal. Its electrons could fill whole bands, but these overlap the next by at least 0.79 eV. The density of states at the Fermi level, averaged over about 0.1 eV, is 0.10 per eV per atom."]}, "run_times": {"this_calculation": ["r²SCAN single point, 3 runs (20 atoms): from 10 s (48 k-points, spin-polarised) to 17 s (160 k-points, light settings) on 4 vCPUs, summing to 37 s.", "r²SCAN single point (20 atoms, 432 k-points): 7 s on 16 vCPUs (AMD EPYC).", "r²SCAN relaxation (20 atoms, 180 k-points, 5 steps): 8 s on 16 vCPUs (AMD EPYC).", "r²SCAN single point with band energies (20 atoms, 216 k-points, bands at 115 k-points): 10 s on 16 vCPUs (AMD EPYC).", "Together these used 9.1 vCPU-minutes."]}}